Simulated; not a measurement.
{"formula": "Pd6Ag2P", "space_group": "Fm-3m", "property": "orbital make-up of the electronic states", "method": {"name": "r²SCAN, with Löwdin's projections of the states", "program": "our DFT code", "known_error": "In our tests on 61 crystals, our DFT code and VASP agreed within 0.05 eV on a centre and 1 point on a share nine times in ten, but another choice of orbitals often changes a share by 10 to 60% of itself, and typically moves a centre by 0.1 eV, or by 0.3 for an early metal's d and 0.7 for a metal's p."}, "notes": ["Our DFT code projects the states on free atoms' orbitals, made orthogonal by Löwdin's method, and our own script averages over energy, so counts and shares are approximate.", "A shell's centre is the mean energy of the middle 80% of its filled states, over all its element's atoms, and its marks are the means around their 10% and 90% points. Its count includes its share of the bonds, so a formally empty shell has one too.", "Energies are from the Fermi level, and states are counted down to −12 eV, or −17 for P 3p. A shell may have gaps between its marks, so its centre is a mean and needn't be a level. Weight in a distant band can pull a mark far out, and the centre too.", "Densities of states are of both spins, and are converged to about 5%, except beside narrow peaks and in dips. Those at the Fermi level are averaged over about 0.1 eV, so beside a steep edge they take in its tail.", "The rest of the states lies in shells that aren't named, such as most elements' outer s, or in no orbital, as between the atoms. Most metals' empty p shells aren't projected on, so their neighbours' counts and shares take in part of that weight."], "values": {"filled_shells": {"Pd 4d": {"electrons_per_atom": 9.3, "centre_eV": -2.76, "lower_mark_eV": -4.9, "upper_mark_eV": -1.1}, "Ag 4d": {"electrons_per_atom": 9.9, "centre_eV": -3.89, "lower_mark_eV": -4.8, "upper_mark_eV": -2.0}, "P 3p": {"electrons_per_atom": 3.2, "centre_eV": -5.94, "lower_mark_eV": -6.9, "upper_mark_eV": -1.6}}, "states_at_the_fermi_level_per_eV_per_atom": 0.35, "mean_states_per_eV_per_atom_in_ranges_from_the_fermi_level": {"−1.5 to 0 eV": 1.17, "−0.3 to 0 eV": 0.3, "0 to 0.3 eV": 0.28, "0 to 1.5 eV": 0.28}, "shares_at_the_fermi_level_percent": {"Pd 4d": 48, "P 3p": 12, "Ag 4d": 6, "the rest": 34}, "states_at_the_fermi_level_per_eV_per_atom_of_its_element": {"Pd 4d": 0.25, "Ag 4d": 0.092, "P 3p": 0.37}}, "structure": {"cell": {"a": 8.313}, "sites": [["Pd", "24e", 0.2649, 0, 0], ["Ag", "8c", 0.25, 0.25, 0.25], ["P", "4a", 0, 0, 0]], "relaxed_in": "r²SCAN", "starting_structure": "a calculated one from the Alexandria database"}, "ground_state": {"method": "r²SCAN", "program": "our DFT code", "energy_above_hull_meV_per_atom": 7, "magnetic_order": "none"}, "notes_on_the_results": {"notes": ["Within 1.5 eV of the Fermi level the density of states, per eV and atom and averaged over about 0.1 eV, is highest (3.09) at −1.30 eV. It stays above half of that from −1.48 to −1.12 eV. Within 1.5 eV of the Fermi level it is lowest (0.15) at +1.15 eV."]}, "run_times": {"this_property": ["Our DFT code, r²SCAN single point with density of states (9 atoms, 8×8×8 k-mesh, 14×14×14 k-mesh for the density of states): 32 s on 4 vCPUs (AMD EPYC)."]}}